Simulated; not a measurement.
{"formula": "Pd5Ga3", "space_group": "Pbam", "property": "Bader charges", "method": {"name": "r²SCAN, with Bader's analysis of the density", "program": "our DFT code", "known_error": "In our tests on over 100 crystals, our DFT code's and VASP's mean charges of an element differed by 0.01 e in the median, and by about 0.3 e at most, in perchlorates, where our DFT code's match a calculation with all the electrons."}, "notes": ["Sites are numbered by element in the order of the structure's list, and are given only where an element's atoms differ by 0.05 e or more.", "A Bader charge is not an oxidation state: in a salt it's usually smaller, and in an alloy it also counts how the atoms share the space.", "Our own script averages the atoms' charges, and gives any maximum of the density on a bond between two like atoms of a non-metal or metalloid to those atoms.", "Electrons between the atoms, as in an electride, count as an atom's unless the density has a maximum there."], "caution": "The crystal's structure or ground state is in some doubt; see the notes after the results.", "structure": {"cell": {"a": 5.463, "b": 10.586, "c": 4.029}, "sites": [["Pd", "2a", 0, 0, 0], ["Pd", "4g", 0.0987, 0.2688, 0], ["Pd", "4h", 0.1878, 0.6046, 0.5], ["Ga", "2c", 0, 0.5, 0], ["Ga", "4h", 0.1514, 0.8541, 0.5]], "relaxed_in": "r²SCAN", "starting_structure": "a calculated one from the Materials Project"}, "values": {"mean_charges_e": {"Pd": -0.38, "Ga": 0.64}, "charges_of_unlike_sites_e": {"Pd1": -0.36, "Pd2": -0.36, "Pd3": -0.42}, "mean_basin_volumes_Å3": {"Pd": 16.2, "Ga": 11.8}}, "ground_state": {"method": "r²SCAN", "program": "our DFT code", "energy_above_hull_meV_per_atom": 13, "magnetic_order": "none"}, "notes_on_the_results": {"notes": ["The remaining notes are on the crystal's structure and ground state.", "Learned potentials relaxed some other structures of this formula and put them higher, and DFT didn't calculate them, so one may still be lower."]}, "run_times": {"this_property": ["Our DFT code, r²SCAN single point with Bader charges (16 atoms, 378 k-points): 17 s on 16 vCPUs (AMD EPYC)."]}}